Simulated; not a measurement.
{"formula": "Na2NbF6", "space_group": "P4_2/mnm", "property": "magnetic ground state among collinear orders", "method": {"name": "r²SCAN", "program": "dft", "known_error": "On insulators without a U in our tests, it told rightly whether a magnet has a net moment or is an antiferromagnet in 124 of 135, missed measured ordered moments by 0.4 μB on average, and gave an order to 9 of 22 that really have none. Its competing phases and elements may have used one too. Put on one zero, their energies agreed within 0.13 meV per atom in nine of ten, but about one magnetic run in fifty ended in another state."}, "notes": ["The moments are spins alone, and a site's is that within a sphere whose radius is about 0.4 of its atom's shortest bond. That holds only a third to three quarters of a 4d or 5d ion's spin."], "caution": "Some of these results are doubtful; see the notes after them.", "structure": {"cell": {"a": 4.997, "c": 10.28}, "sites": [["Na", "4e", 0, 0, 0.3326], ["Nb", "2a", 0, 0, 0], ["F", "4f", 0.275, 0.275, 0], ["F", "8j", 0.3142, 0.3142, 0.3517]], "relaxed_in": "r²SCAN", "starting_structure": "a measured one from the Crystallography Open Database"}, "values": {"magnetic_order": "ferromagnetic", "kind_of_order_is_decided_in_this_method": false, "net_moment_μB_per_formula_unit": 1.0, "magnetisation_T": 0.091, "site_moments_μB": {"Nb": 0.47}, "list_of_orders": [{"order": "spins opposed in all of the Nb–Nb pairs at 5.00 Å and half at 6.24 Å", "energy_meV_per_magnetic_atom": -0.1}, {"order": "spins opposed in half of the Nb–Nb pairs at 5.00 Å and half at 6.24 Å", "energy_meV_per_magnetic_atom": 0.0}, {"order": "parallel spins", "energy_meV_per_magnetic_atom": 0}, {"order": "spins opposed in none of the Nb–Nb pairs at 5.00 Å and half at 6.24 Å", "energy_meV_per_magnetic_atom": 0.0}]}, "ground_state": {"method": "r²SCAN", "program": "dft", "energy_above_hull_meV_per_atom": 8}, "notes_on_the_results": {"notes": ["By their coarse meshes of k-points, the list's energies can be several meV off.", "The lowest orders that were compared lie within 1 meV per magnetic atom of each other, so in this method the crystal would order only below about 10 K, if at all, unless other pairs of spins couple more strongly.", "The magnetic order is undecided, since the lowest states are too close to rank with confidence. One of them has opposed spins and no net moment, and the values are for another.", "This is the lowest state found from six collinear starts. The list's distances and energies, per Nb, are from rougher runs with fewer k-points, on the structure relaxed from parallel spins. The differences below zero are too small for those runs to tell, and weren't followed up. The list leaves out further states, from 0.0 up.", "Without a U, the gap in r²SCAN of a compound with moments on an open d shell can be several times too narrow."]}}